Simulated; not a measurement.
{"formula": "TlTaS3", "space_group": "Pnma", "property": "an insulator's gap by GW with its levels iterated, and r²SCAN's screening held", "method": {"name": "evGW₀, starting from the crystal as relaxed in r²SCAN", "program": "VASP 6.6.1; our DFT code", "as_run": ["evGW₀, by VASP on top of our DFT code's G₀W₀, on the structure that r²SCAN relaxed in our DFT code, without spin–orbit coupling or phonons. The levels in G are iterated, while the orbitals and the screening stay r²SCAN's."], "by_quantity": ["band gap, least direct gap: evGW₀"], "in_general": "The quasiparticle levels are put back into the Green's function until they reproduce themselves, while the orbitals and the screening stay r²SCAN's. That suits s and p semiconductors, and fails where r²SCAN's bands are poor. Spin–orbit coupling and phonons are left out. On nine simple solids it missed measured gaps, with phonons' effect removed, by 0.1 eV on average and 0.4 at worst. Our DFT code calculates the first step and VASP the further cycles. Our own scripts extrapolate the first step in plane waves and k-points, add the cycles' change, and interpolate onto denser bands."}, "notes": ["evGW₀, by VASP on top of our DFT code's G₀W₀, on the structure that r²SCAN relaxed in our DFT code, without spin–orbit coupling or phonons. The levels in G are iterated, while the orbitals and the screening stay r²SCAN's."], "structure": {"cell": {"a": 9.34, "b": 3.519, "c": 14.456}, "sites": [["Tl", "4c", 0.0253, 0.25, 0.1726], ["Ta", "4c", 0.3389, 0.25, 0.9305], ["S", "4c", 0.2461, 0.25, 0.7875], ["S", "4c", 0.3082, 0.25, 0.5], ["S", "4c", 0.479, 0.25, 0.0982]], "relaxed_in": "r²SCAN", "starting_structure": "a measured one from the Crystallography Open Database"}, "values": {"band_gap_by_evGW₀_in_eV": 1.42, "least_direct_gap_by_evGW₀_in_eV": 1.44}, "notes_on_the_results": {"notes": ["Band gap by evGW₀: 1.42 eV, indirect, from Γ to a point near k = (0.27, 0, 0). At their nearest, the two edges' k-points lie 0.18 Å⁻¹ apart. The least direct gap is 1.44 eV, at a point near k = (0.17, 0, 0). Here k is in the reciprocal axes of the conventional cell.", "Between the two edge states r²SCAN gives a gap of 0.73 eV, one step of GW from it gives 1.31 and evGW₀ gives 1.42.", "One step keeps only the share Z of the correction, 0.75 at the top and 0.75 at the bottom, and iterating the levels restores part of the rest.", "Convergence: the first step is our DFT code's, extrapolated in its k-mesh and basis, with a remainder that is fitted to higher cutoffs in small cells. What the cycles add to it is VASP's, on 4 k-points with the screening cut off at 100 eV. The numerical error is about ±0.09 eV, its largest part from the first step's extrapolations.", "Spin–orbit coupling changes r²SCAN's gap by under 0.02 eV, which isn't included."], "on_the_method": {"caveats": ["The numerical error is about ±0.09 eV, its largest part from the first step's extrapolations."], "uncertainty_of_the_calculation": {"band gap": "0.09 eV"}}}, "run_times": {"this_calculation": ["Our DFT code, G₀W₀@r²SCAN quasiparticle energies with their ground state, 3 runs (20 atoms): from 54 s (12 k-points, 1,167 bands, 100 eV screening cutoff) to 74 s (3 k-points, 2,419 bands, 165 eV screening cutoff) on 16 vCPUs, summing to 3.2 min.", "Our DFT code, G₀W₀@r²SCAN quasiparticle energies with their ground state, 2 runs (20 atoms, 3 k-points): 30 s (1,167 bands, 100 eV screening cutoff) and 48 s (1,293 bands, 105 eV screening cutoff) on 4 vCPUs (AMD EPYC).", "Our DFT code, G₀W₀@r²SCAN quasiparticle energies with their ground state (20 atoms, 3 k-points, 4,655 bands, 260 eV screening cutoff): 91 s on 60 vCPUs (AMD EPYC).", "Our DFT code, r²SCAN single point with band energies, 3 runs (20 atoms, 60 k-points): from 10 s (bands at 3 k-points) to 15 s (bands at 1 k-point) on 4 vCPUs (AMD EPYC), summing to 37 s.", "Our DFT code, r²SCAN+SOC single point with band energies (20 atoms, 32 k-points, with a search for the band edges over many further k-points): 55 s on 16 vCPUs (AMD EPYC)."]}}